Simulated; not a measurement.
{"formula": "Y5Fe2", "space_group": "C2/c", "property": "magnetic ground state among collinear orders", "method": {"name": "r²SCAN", "program": "dft", "known_error": "On metals of V to Ni other than oxides and halides in our tests, it told rightly whether a magnet has a net moment or is an antiferromagnet in 82 of 96, made strong magnets' net moments 14% too large on average, and gave moments to 13 of 22 that have no magnetic order. Its competing phases and elements may have used any of our builds. Put on one zero, their energies agreed within 0.13 meV per atom in nine of ten, but about one magnetic run in fifty ended in another state."}, "notes": ["The moments are spins alone, and a site's is that within a sphere whose radius is about 0.4 of its atom's shortest bond.", "A label such as Y2 counts that element's sites, in the structure's order.", "r²SCAN puts the magnetic metals Cr, Fe and Co too low in energy beside many of their compounds, so one that has been made can seem unstable, most of all where that element is among its competing phases.", "Plain r²SCAN's moments in the antiferromagnetic metals that we tested were about right where the measured ones are large, but 1 to 2 μB too high where those are about 2 μB or less. Plain r²SCAN also gives moments, small or large, to many metals that have no magnetic order."], "caution": "Some of these results are doubtful; see the notes after them.", "structure": {"cell": {"a": 15.924, "b": 6.397, "c": 7.389, "beta": 95.87}, "sites": [["Y", "4e", 0, 0.0872, 0.25], ["Y", "8f", 0.0919, 0.3807, 0.9157], ["Y", "8f", 0.219, 0.0744, 0.3201], ["Fe", "8f", 0.1065, 0.2033, 0.575]], "relaxed_in": "r²SCAN", "starting_structure": "a guess, made by putting other elements into another crystal's structure, and relaxing or resizing it with learned potentials"}, "values": {"magnetic_order": "antiferromagnetic", "kind_of_order_is_decided_in_this_method": true, "net_moment_μB_per_formula_unit": 0.0, "site_moments_μB": {"Y2": [0.08, -0.08], "Y3": [0.11, -0.11], "Fe": [2.46, -2.46]}, "list_of_orders": [{"order": "spins opposed in all of the Fe–Fe pairs at 4.26 Å, none at 4.33 Å and all at 4.84 Å", "energy_meV_per_magnetic_atom": -39}, {"order": "spins opposed in none of the Fe–Fe pairs at 4.26 Å, none at 4.33 Å and half at 4.84 Å", "energy_meV_per_magnetic_atom": -31}, {"order": "spins opposed in all of the Fe–Fe pairs at 4.26 Å, none at 4.33 Å and none at 4.84 Å", "energy_meV_per_magnetic_atom": -28}, {"order": "the ground state's order (spins opposed in none of the Fe–Fe pairs at 4.26 Å, all at 4.33 Å and all at 4.84 Å)", "energy_meV_per_magnetic_atom": -24}, {"order": "parallel spins on Fe", "energy_meV_per_magnetic_atom": 0}]}, "ground_state": {"method": "r²SCAN", "program": "dft", "energy_above_hull_meV_per_atom": 164}, "notes_on_the_results": {"notes": ["By their coarse meshes of k-points, the list's energies can be several meV off.", "Spins are parallel out to 4.33 Å, and opposed in all of the Fe–Fe pairs at 4.47 Å and in all at 4.52 Å. The spins form alternating (1 0 −1) layers, 3.5 Å apart.", "This is the lowest state found from 14 collinear starts. The list's distances and energies, per Fe, are from rougher runs with fewer k-points, on the structure relaxed from parallel spins. With the two compared states relaxed and with the full k-points, this state lies 58 meV per Fe below the state whose large Fe spins are parallel. The order that is lowest in the list ends 9.6 meV per Fe above this one. The list leaves out further states, from −22 up.", "This order ends lower than in the list, after a relaxation that strains the crystal by up to 3.5% and shifts atoms by up to 0.13 Å."]}}